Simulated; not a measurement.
{"material": "amorphous SiO₂/largely crystalline HfO₂ with an oxide layer of 50% Ho and 50% Lu", "family": "dipole layers between amorphous silica and largely crystalline hafnia", "design": {"dopant": "Lu", "codopant": "Ho", "share": 50}, "added_cations_1e14_per_cm2": {"Ho": 3.63, "Lu": 3.63}, "method": "Learned potentials made this structure. NEP89 quenched the two films, and PET-MAD relaxed them, and then, with every mass set to 25 u, melted the middle of the stack at 5000 K, held it at 3200 K for 4.5 ps, cooled it to 1400 K in 9 ps and then to 100 K, and relaxed it. r²SCAN in our DFT code at 500 eV (PAW, Γ point, dipole correction) then relaxed it for up to 12 steps, towards 0.12 eV/Å. Atoms tagged 0 stayed where the potentials put them, and those tagged 2 moved as one body. The undoped stacks' and crystalline oxides' values were calculated beforehand in our DFT code, with the same PAW files. A threshold shift is the vacuum step of a blank, which is the same stack with a layer of HfO₂, less this stack's. The learned potential is poor for open 4f shells, so it melted Y in place of Ho, and only the DFT relaxation tells the two apart. There Ho is trivalent, with its 4f electrons held in the core, so their levels are left out of the gap.", "check_against_measurements": "This method missed its check: for six elements, differences between mean shifts were 0.32 V off, where 0.25 was allowed and predicting no change gives 0.44. That supports a large change's direction, and not its size. The other quantities are unchecked. No measured shift was compared for Ho. No measured shift was compared for Lu.", "limits": "There is no silicon channel, gate metal or fixed charge, and the layer was put at the interface by hand. The potentials have no explicit long-range electrostatics. PET-MAD's energies favour large dipoles more than r²SCAN's do, so it probably exaggerates differences between layers. The slab's free faces can set its gap. The melt's height is fixed by an assumed volume for each oxide, which the added thickness mostly repeats.", "note": "This is one small glass. Its step scatters from glass to glass by 0.6 to 1.2 V, depending on the layer, so only the mean of many is a prediction. A state's shares are as our DFT code divides it among the atoms, and another division would give other shares.", "caution": "Some of these results are doubtful; see the notes after them.", "zero_of_the_shifts": "The blank only adds HfO₂ to HfO₂, which should shift nothing, yet its vacuum step lies 0.26 ± 0.05 V from that of the stack with no layer, for an unknown cause. So the zero of these shifts is unsure by about that much, and those from the blank were mostly more negative than the measured ones. This layer's mean shift is negative from the blank and positive from the stack with no layer, so the calculation doesn't show which way it moves a threshold.", "threshold_shift_of_all_cells_V": {"mean": -0.219, "standard_error": 0.072, "cells": 128, "mean_from_the_stack_with_no_layer": 0.046}, "r2SCAN": {"vacuum_step_hafnia_less_silica_eV": -0.564, "slab_gap_eV": 4.25, "highest_filled_state_shares": {"O": 0.95, "Si": 0.0, "Hf": 0.05, "Lu": 0.0, "Ho": 0.0}, "lowest_empty_state_shares": {"O": 0.64, "Si": 0.08, "Hf": 0.06, "Lu": 0.06, "Ho": 0.16}, "threshold_shift_V": -0.961, "largest_force_left_eV_per_angstrom": 0.057, "dopants": {"Ho": {"effective_coordination_number": 4.78, "oxygen_bond_angstrom": 2.219, "share_of_its_oxygens_on_Si": 0.45, "share_of_its_oxygens_on_Hf": 0.55}, "Lu": {"effective_coordination_number": 5.01, "oxygen_bond_angstrom": 2.17, "share_of_its_oxygens_on_Si": 0.6, "share_of_its_oxygens_on_Hf": 0.5}}, "Si_O_Si_bridges": 41, "oxygens_on_one_Si": 15, "O_O_bonds": 0}, "structure_from_the_learned_potentials": {"cell_angstrom": [10.5, 10.5, 29.0], "elements": "O Si Si O O O Si O O O O Si O Si Si O Si Si O O O Si Si O O O O O O O O O Si O O O Si Si O O O Si O O O O Si O Si O Si O O O O Si O O Si Si O O Si Si O O Si O Si O O O Hf O O Hf O O Hf O O O Hf Hf Hf O O Hf O O Hf O O Hf O O O Hf O O O O O O Hf Hf O O O O O O O O O O O Hf Hf O O O O O O Hf Hf O O Hf O O Hf Hf Hf O O O O Hf O Hf Hf Hf O Lu O O Ho O Lu O O O Ho Lu Ho Ho O O Lu O O O", "tags": "11011110011110101111101110110111100101000000001100000110011111001001000012212211222112212211122211111112211121121222122111212212221122222111122111111111111111111111", "positions_angstrom": [[1.471, 2.536, 9.524], [2.038, 8.364, 9.294], [0.545, 3.571, 8.735], [6.702, 3.652, 16.876], [0.225, 4.623, 10.022], [7.761, 2.536, 12.459], [5.687, 2.894, 15.817], [4.433, 6.752, 5.148], [5.133, 9.379, 5.644], [9.166, 9.808, 10.475], [4.847, 5.501, 9.387], [9.537, 5.583, 10.748], [8.544, 0.534, 13.925], [8.955, 9.348, 6.784], [5.958, 9.536, 11.884], [5.259, 4.156, 5.204], [0.067, 9.55, 11.261], [8.678, 9.509, 13.42], [0.861, 0.466, 11.436], [4.86, 1.394, 10.063], [8.797, 4.229, 11.309], [8.358, 6.497, 8.038], [4.624, 8.277, 14.103], [6.718, 5.298, 12.269], [3.321, 1.808, 12.041], [4.256, 7.725, 7.585], [8.868, 6.466, 9.564], [10.097, 9.163, 12.76], [6.817, 6.023, 7.962], [5.762, 0.587, 12.347], [8.461, 8.513, 14.646], [7.42, 9.009, 12.429], [5.872, 0.319, 9.326], [9.848, 2.943, 7.76], [9.446, 10.3, 7.998], [4.807, 8.589, 12.478], [4.066, 5.213, 5.582], [4.869, 1.784, 11.705], [5.896, 3.523, 7.614], [5.955, 1.586, 5.688], [10.474, 4.151, 5.471], [6.244, 3.152, 6.068], [1.408, 8.662, 7.821], [2.59, 8.597, 5.581], [10.284, 9.016, 5.859], [8.441, 7.936, 7.358], [7.144, 3.881, 11.54], [9.518, 1.809, 9.976], [6.064, 0.06, 6.302], [7.864, 3.404, 5.882], [1.165, 8.214, 6.288], [2.559, 4.74, 5.134], [1.379, 4.453, 7.637], [7.355, 0.882, 9.263], [9.3, 3.502, 17.912], [1.242, 4.994, 6.086], [0.971, 6.608, 6.117], [2.608, 6.818, 9.268], [8.044, 2.114, 14.014], [8.9, 0.471, 9.376], [5.906, 9.49, 10.262], [6.867, 3.987, 9.901], [9.262, 3.897, 6.546], [3.867, 6.323, 8.375], [0.891, 8.402, 10.475], [5.434, 0.229, 7.802], [4.122, 8.143, 5.987], [3.044, 9.55, 9.625], [6.134, 4.733, 8.675], [9.126, 5.378, 7.188], [7.634, 10.082, 6.145], [3.843, 5.244, 7.181], [5.788, 10.382, 19.64], [5.585, 7.649, 22.049], [5.584, 10.373, 21.856], [2.34, 6.405, 15.203], [9.084, 7.649, 22.048], [7.336, 5.163, 23.81], [1.974, 4.851, 19.702], [0.281, 6.246, 20.135], [9.087, 10.372, 21.856], [0.334, 2.722, 23.86], [9.084, 3.87, 23.437], [9.098, 4.927, 19.725], [0.316, 2.254, 18.611], [3.834, 5.164, 23.811], [9.083, 2.398, 22.048], [3.828, 7.15, 18.378], [3.834, 7.972, 23.863], [7.334, 2.721, 23.866], [9.038, 10.089, 19.665], [2.458, 8.637, 18.454], [9.194, 1.005, 18.167], [9.086, 9.119, 23.439], [0.335, 7.971, 23.862], [0.335, 10.414, 23.813], [0.276, 3.681, 20.037], [3.552, 2.188, 18.352], [3.962, 6.374, 16.414], [5.694, 5.891, 18.238], [7.553, 3.654, 19.841], [0.226, 8.993, 19.794], [2.042, 6.089, 18.144], [0.334, 5.164, 23.811], [2.085, 3.869, 23.437], [5.987, 5.826, 16.166], [3.558, 3.587, 19.851], [7.339, 9.034, 20.095], [7.334, 10.412, 23.813], [1.887, 3.419, 18.001], [6.686, 1.918, 14.938], [9.086, 5.123, 21.853], [3.814, 0.611, 19.945], [2.085, 10.372, 21.856], [5.585, 5.123, 21.855], [5.585, 2.398, 22.05], [7.461, 1.052, 20.202], [5.585, 3.87, 23.438], [7.334, 6.534, 22.337], [8.762, 8.773, 18.011], [4.41, 2.23, 16.506], [3.738, 6.232, 20.163], [2.085, 2.398, 22.048], [0.328, 0.994, 20.228], [3.835, 2.722, 23.863], [3.834, 1.283, 22.339], [7.496, 2.258, 18.395], [7.335, 7.971, 23.865], [2.084, 5.123, 21.854], [2.085, 9.119, 23.438], [2.692, 5.204, 13.756], [1.89, 0.898, 18.182], [0.334, 6.533, 22.336], [5.586, 9.12, 23.439], [0.333, 1.283, 22.338], [2.084, 7.65, 22.046], [3.834, 10.413, 23.814], [5.238, 4.166, 14.903], [6.578, 0.383, 17.815], [1.927, 10.093, 19.717], [7.751, 5.622, 15.105], [7.334, 1.284, 22.339], [3.834, 6.534, 22.337], [7.22, 7.521, 18.704], [9.218, 3.028, 14.6], [2.58, 0.943, 10.255], [7.45, 6.244, 20.253], [5.255, 8.561, 18.845], [0.267, 7.459, 18.199], [5.391, 9.382, 14.944], [7.887, 6.726, 13.352], [5.491, 3.258, 11.914], [3.041, 8.069, 14.388], [9.615, 6.446, 12.08], [7.15, 9.614, 16.134], [5.55, 4.446, 19.849], [10.396, 2.625, 11.551], [9.404, 4.774, 16.114], [0.474, 6.308, 15.886], [5.431, 6.794, 14.189], [4.662, 4.984, 13.093], [8.892, 6.11, 18.06], [5.516, 2.368, 18.965], [6.681, 7.611, 16.693]]}, "structure_after_r2SCAN": {"cell_angstrom": [10.5, 10.5, 29.0], "elements": "O Si Si O O O Si O O O O Si O Si Si O Si Si O O O Si Si O O O O O O O O O Si O O O Si Si O O O Si O O O O Si O Si O Si O O O O Si O O Si Si O O Si Si O O Si O Si O O O Hf O O Hf O O Hf O O O Hf Hf Hf O O Hf O O Hf O O Hf O O O Hf O O O O O O Hf Hf O O O O O O O O O O O Hf Hf O O O O O O Hf Hf O O Hf O O Hf Hf Hf O O O O Hf O Hf Hf Hf O Lu O O Ho O Lu O O O Ho Lu Ho Ho O O Lu O O O", "tags": "11011110011110101111101110110111100101000000001100000110011111001001000012212211222112212211122211111112211121121222122111212212221122222111122111111111111111111111", "positions_angstrom": [[1.46, 2.529, 9.534], [2.059, 8.36, 9.277], [0.545, 3.571, 8.735], [6.915, 3.297, 16.881], [0.252, 4.625, 10.004], [7.903, 2.436, 12.397], [5.872, 2.593, 15.814], [4.433, 6.752, 5.148], [5.133, 9.379, 5.644], [9.182, 9.768, 10.479], [4.851, 5.505, 9.379], [9.553, 5.542, 10.724], [8.734, 0.41, 13.751], [8.955, 9.348, 6.784], [6.014, 9.366, 11.902], [5.259, 4.156, 5.204], [0.097, 9.506, 11.233], [8.777, 9.358, 13.36], [0.85, 0.442, 11.401], [4.881, 1.282, 10.094], [8.809, 4.163, 11.207], [8.358, 6.497, 8.038], [4.819, 8.055, 14.202], [6.782, 5.147, 12.314], [3.386, 1.702, 12.092], [4.256, 7.725, 7.585], [8.871, 6.456, 9.567], [10.195, 9.009, 12.704], [6.817, 6.023, 7.962], [5.815, 0.422, 12.358], [8.618, 8.372, 14.606], [7.493, 8.854, 12.414], [5.858, 0.192, 9.343], [9.848, 2.943, 7.76], [9.446, 10.3, 7.998], [4.912, 8.403, 12.568], [4.066, 5.213, 5.582], [4.928, 1.63, 11.743], [5.896, 3.523, 7.614], [5.955, 1.586, 5.688], [10.474, 4.151, 5.471], [6.244, 3.152, 6.068], [1.408, 8.662, 7.821], [2.59, 8.597, 5.581], [10.284, 9.016, 5.859], [8.441, 7.936, 7.358], [7.19, 3.775, 11.512], [9.498, 1.785, 9.932], [6.064, 0.06, 6.302], [7.864, 3.404, 5.882], [1.165, 8.214, 6.288], [2.559, 4.74, 5.134], [1.379, 4.453, 7.637], [7.337, 0.765, 9.308], [9.539, 3.114, 17.9], [1.242, 4.994, 6.086], [0.971, 6.608, 6.117], [2.612, 6.811, 9.264], [8.184, 1.942, 13.945], [8.895, 0.428, 9.386], [5.894, 9.347, 10.27], [6.832, 3.948, 9.895], [9.262, 3.897, 6.546], [3.867, 6.323, 8.375], [0.908, 8.371, 10.432], [5.434, 0.229, 7.802], [4.122, 8.143, 5.987], [3.063, 9.547, 9.612], [6.134, 4.733, 8.675], [9.126, 5.378, 7.188], [7.634, 10.082, 6.145], [3.843, 5.244, 7.181], [6.02, 9.965, 19.696], [5.825, 7.186, 22.087], [5.824, 9.909, 21.894], [2.518, 6.18, 15.395], [9.325, 7.186, 22.086], [7.577, 4.7, 23.849], [2.21, 4.432, 19.713], [0.523, 5.815, 20.152], [9.327, 9.909, 21.894], [0.574, 2.259, 23.899], [9.325, 3.407, 23.476], [9.333, 4.5, 19.759], [0.546, 1.85, 18.622], [4.074, 4.7, 23.849], [9.323, 1.935, 22.086], [4.067, 6.759, 18.456], [4.074, 7.508, 23.901], [7.574, 2.258, 23.904], [9.275, 9.684, 19.703], [2.689, 8.224, 18.524], [9.415, 0.602, 18.191], [9.326, 8.656, 23.477], [0.576, 7.508, 23.9], [0.576, 9.951, 23.851], [0.511, 3.257, 20.056], [3.782, 1.784, 18.368], [4.222, 6.094, 16.483], [5.937, 5.497, 18.282], [7.799, 3.225, 19.862], [0.46, 8.587, 19.824], [2.285, 5.679, 18.132], [0.574, 4.701, 23.849], [2.326, 3.406, 23.475], [6.201, 5.489, 16.229], [3.782, 3.161, 19.875], [7.584, 8.613, 20.15], [7.575, 9.949, 23.851], [2.121, 3.019, 18.02], [6.843, 1.685, 14.853], [9.327, 4.66, 21.891], [4.053, 0.2, 19.983], [2.326, 9.909, 21.894], [5.826, 4.66, 21.893], [5.826, 1.935, 22.088], [7.692, 0.635, 20.229], [5.826, 3.407, 23.476], [7.574, 6.071, 22.375], [8.993, 8.374, 18.059], [4.614, 1.899, 16.506], [3.966, 5.792, 20.204], [2.326, 1.934, 22.086], [0.556, 0.579, 20.25], [4.075, 2.259, 23.902], [4.075, 0.82, 22.377], [7.715, 1.859, 18.409], [7.576, 7.508, 23.903], [2.324, 4.66, 21.892], [2.325, 8.656, 23.476], [2.823, 5.004, 13.939], [2.126, 0.491, 18.215], [0.574, 6.07, 22.374], [5.826, 8.656, 23.477], [0.574, 0.82, 22.376], [2.325, 7.186, 22.084], [4.075, 9.95, 23.852], [5.402, 3.899, 14.947], [6.788, -0.009, 17.867], [2.157, 9.696, 19.757], [7.966, 5.364, 15.157], [7.574, 0.82, 22.377], [4.074, 6.071, 22.375], [7.464, 7.113, 18.773], [9.36, 2.855, 14.532], [2.593, 0.947, 10.267], [7.69, 5.803, 20.291], [5.49, 8.156, 18.916], [0.492, 7.049, 18.27], [5.654, 9.127, 15.02], [7.967, 6.537, 13.444], [5.589, 3.091, 11.939], [3.256, 7.835, 14.575], [9.652, 6.329, 12.096], [7.396, 9.219, 16.246], [5.783, 4.026, 19.882], [10.324, 2.548, 11.559], [9.6, 4.48, 16.163], [0.621, 6.066, 16.01], [5.629, 6.569, 14.243], [4.759, 4.787, 13.178], [9.116, 5.712, 18.102], [5.744, 1.98, 18.974], [6.909, 7.263, 16.766]]}, "notes_on_the_results": {"known_limit": "Where our DFT code holds a lanthanide's 4f shell in the core, it uses pslibrary's PAW files with an added f projector. That projector was set by agreement with VASP, so a repeat in VASP isn't wholly independent. "}, "run_times": ["melt and quench of 2 cells with the learned potential PET-MAD, 64 runs (164 atoms): 3,390 to 8,119 s each on 4 vCPUs (AMD EPYC).", "r²SCAN relaxation in our DFT code, 128 runs (164 atoms): 139 to 1,400 s each on 16 vCPUs (AMD EPYC, Intel Xeon).", "HSE06 single point in our DFT code, 4 runs (164 atoms): 642 to 1,086 s each on 16 vCPUs (AMD EPYC, Intel Xeon)."]}